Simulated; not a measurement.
{"property": "core-level binding energies and their shifts (XPS)", "surface": "α-cristobalite SiO₂(101) with 4.9 single silanols per nm²", "species": "What this step leaves on the surface.", "step": "Co-reactant's ligand exchange, on α-cristobalite SiO₂(101) with 4.9 single silanols per nm²: first VOCl₃ binds at O–H and loses Cl as HCl; and in this step NH₃ replaces the grafted group's Cl with NH₂, releasing HCl", "equation": "O–VOCl₂* + NH₃ → O–VOCl(NH₂)* + HCl", "notation": "A star marks what is bound to the surface. The atoms before a grafted atom count the surface's hydrogens that its ligands have taken, and it may be bonded to more.", "molecules": ["VOCl₃, trichlorooxovanadium", "NH₃, ammonia", "HCl, hydrogen chloride"], "structure_from": "r²SCAN+rVV10 in our DFT code relaxed it, after a search with a learned potential. In that functional the step's energy is +0.37 eV, where a negative one is downhill. That doesn't show that the step occurs, and the product may have lower forms.", "series": ["Core levels after a step on α-cristobalite SiO₂(101) with 4.9 single silanols per nm²: first a precursor of V binds at O–H and loses Cl as HCl; and in this step NH₃ replaces the grafted group's Cl with NH₂, releasing HCl, changing the rest of the precursor", "Core levels after a step on α-cristobalite SiO₂(101) with 4.9 single silanols per nm²: first VOCl₃ binds at O–H and loses Cl as HCl; and in this step HY replaces the grafted group's Cl with Y, releasing HCl, changing the molecule HY"], "slab": "The slab was cut from the bulk crystal, with two sheets of tetrahedra. Its lowest layers are held at the bulk's places, and their cut bonds are capped with H. Its top was annealed with the learned potential PET-MAD-S 1.6, and r²SCAN+rVV10 then chose among several forms. Here its cell has 65 O, 32 Si, 17 H, V, Cl and N in all, on 1.63 nm², which makes 0.61 of the added species per nm².", "definition": "A binding energy is the energy that takes one electron out of that atom's core shell, with the other electrons relaxed and the nuclei held, as in the main line of an X-ray photoelectron spectrum (XPS). It counts from the clean face's vacuum level, with the substrate's own lines held where they are on the clean face, as spectra are aligned in practice. A measured spectrum counts from the sample's Fermi level, and so lies several eV lower, so it's the distances between the lines here, the substrate's included, that compare with one. A shift is this line less the other, so that a positive one is a higher binding energy. Its initial-state part is the change in the depth of the shell's Kohn–Sham level without a hole, and its final-state part is the rest, which is negative where the hole is better screened. Satellites, multiplets and vibrations are left out.", "method": "Plane-wave PAW DFT in VASP 6.6.1, in r²SCAN, HSE06 and PBEsol, all on that one structure, with a cutoff of 450 eV, real-space projectors, Gaussian smearing of 0.05 eV, the Γ point, and the Coulomb kernel cut off across the vacuum. The PAW files are O, Si_GW, H, V_sv, Cl_GW and N_GW. Each energy is the difference of two self-consistent total energies, with and without the hole (ΔSCF). The hole is spherical and has no spin, and the rest of the core is frozen. The runs have no spin. The electron leaves the slab. Our own classical correction turns the thin slab, with a hole in every cell, into a thick solid with one hole. It treats the hole as a charge in a layered dielectric (after Komsa and Pasquarello, Phys. Rev. Lett. 110, 095505, 2013), whose permittivity is the slab's own answer to a field in r²SCAN. With a hole the bands' fillings are held, with few or no empty bands, so VASP's warnings of too few bands and of their order are expected. The energy is minimised until a step gains under 3 meV, or for at most 16 steps (twice, if those still gain over 30), in PBEsol from the ground state's orbitals, and then in each other functional from the last one's. That aims at the state which grows out of the ground state, though where the hole pulls an empty level down, electrons can drift into it. Charges are Bader's, from critic2, and count the hole's own. They're only a rough guide to a shift, since a hole makes its atom's basin swell, and the border between two atoms of one element moves easily. So a species' gain of Bader electrons overstates what the hole draws from the slab, most of all where its atom is bonded to the surface. A bond here is a distance within about 0.4 Å of the sum of two covalent radii.", "scale": "The calculation gives only differences, so each functional is made to match one measured line of each element, which no shift depends on: V 2p3/2 at 512.1 eV from the Fermi level in vanadium (as given by the X-Ray Data Booklet), with HSE06 made to match r²SCAN on VOCl3 gas instead; Cl 2p3/2 at 207.39 eV in HCl gas (as given by Beach, 1985); O 1s at 539.9 eV in H2O gas (as given by Ozaki et al., 2016); N 1s at 405.52 eV in NH3 gas (as given by Jana and Herbert, 2023); Si 2p3/2 at 107.1 eV in SiH4 gas (our estimate from the 107.3 eV that Ozaki et al., 2016 give for Si 2p, which we take for the doublet's centre). ", "known_errors": "Our lab check was on OH, water and small molecules on oxides, half of them on TiO₂. r²SCAN missed 14 measured shifts between two lines of one element in one sample by 0.30 eV on average, or 11% of their mean size (HSE06 by 0.31 eV and PBEsol by 0.29 eV), and by 1.1 at most, and had the right sign in 14 of the 14 of 0.2 eV or more. It missed 4 distances between lines of unlike elements by 0.34 eV on average, or 0.16% (HSE06 by 0.26 eV and PBEsol by 0.53 eV), and by 0.5 at most. That met our own marks. It had no case like this one, with such a species on this sort of substrate, so these values' errors may be larger. A transition metal's own line in a compound is less sure: r²SCAN missed 6 measured shifts of Ti, Cr, Fe and Co between gases by 0.45 eV on average, or 18% (HSE06 by 0.30 eV). The scale of V is set in a metallic crystal, and carries over to other materials less well. On such scales r²SCAN's binding energies of gases were off from measurements by -0.1 to +0.1 eV for Sn, -1.2 to -0.3 eV for Ti, -1.1 to -0.3 eV for Cr, +0.3 to +0.4 eV for Fe and +0.2 to +0.9 eV for Co (at most 0.3%), and no other element was tested. A distance between such a line and another element's has that error too, and shifts between like compounds should be surer. On the molecules by which we chose the PAW files, r²SCAN's shifts differed on average from those of all-electron PySCF, whose whole core relaxes, by 0.21 eV for V (5%; 2 molecules; 0.01 eV in the final-state part alone), 0.09 eV for Cl (3%; 7 molecules; 0.03 eV in the final-state part alone), 0.03 eV for O (2%; 8 molecules; 0.05 eV in the final-state part alone), 0.04 eV for N (1%; 8 molecules; 0.02 eV in the final-state part alone) and 0.18 eV for Si (7%; 6 molecules; 0.11 eV in the final-state part alone). In tests on a few insulators and semiconductors, a line moved by 0.03 eV on average and 0.16 at most with the holes twice as far apart, at the same coverage (21 holes, in PBEsol); by 0.03 eV on average and 0.10 at most with a thicker slab (9 holes, in PBEsol); by 0.01 eV on average and 0.08 at most with a finer k-mesh (15 holes, in PBEsol); by 0.03 eV on average and 0.13 at most with a cutoff of 600 eV and exact projectors (9 holes, in r²SCAN). Between our thin slabs of one compound, the distance of the substrate's own lines from each other varies by up to about 0.4 eV (0.7 in SrTiO₃). No shift of a surface species from a free molecule was checked against measurements, and such a one also has the error of the face's vacuum level. The lines are for this coverage, and include the field of the species in the other cells. In three PBEsol tests outside metals, a quarter of the coverage moved a line by 0.14 to 0.37 eV, or 14 to 27% of the species' change to the vacuum level. A line also depends on its structure: bonds 0.02 Å shorter moved one molecule's Hf 4f by 0.22 eV.", "substrate": {"about": "Its own lines are of a hole on one atom near the clean slab's middle, which is only 4 Å under its outermost atoms, moved by their initial-state shifts to the mean of that element's atoms there.", "binding_energy_eV": {"Si 2p3/2": {"r²SCAN": 108.64, "HSE06": 108.69, "PBEsol": 108.4}, "O 1s": {"r²SCAN": 537.97, "HSE06": 537.95, "PBEsol": 537.94}}, "electronic_permittivity_in_the_slab's_middle_in_r²SCAN": 2.2, "change_of_the_vacuum_level_from_the_clean_face's_in_r²SCAN_eV": 0.13}, "lines": [{"line": "V 2p3/2", "atom": "V1", "which_is": "V in ClH2NOV, bonded to O, N and Cl, and to O of the surface", "atoms_like_it_with_itself": 1, "bond_lengths_ang": {"O": [1.6], "N": [1.8], "Cl": [2.16], "surface O": [1.75]}, "height_over_the_clean_face's_outermost_heavy_atom_ang": 1.4, "doubt": "Its energy was slow to settle, probably as electrons drifted into a level that the hole pulls down. So every functional's value may include some or all of that transfer, and a measured line may be split, or lie higher. ", "binding_energy_eV": {"r²SCAN": 523.2, "HSE06": 523.31, "PBEsol": 522.68}, "shifts": [{"from": "free VOCl3's V bonded to O and 3 Cl", "eV": {"r²SCAN": -1.23, "HSE06": -1.12, "PBEsol": -1.24}, "initial-state_part_in_r²SCAN_eV": -0.47, "final-state_part_in_r²SCAN_eV": -0.76}], "in_r²SCAN": {"bader_charge_without_and_with_the_hole_e": [2.1, 1.78], "species'_gain_of_bader_electrons_with_the_hole": 0.42, "correction_for_the_hole's_images_already_included_eV": 2.18}}, {"line": "Cl 2p3/2", "atom": "Cl2", "which_is": "Cl in ClH2NOV, bonded to V", "atoms_like_it_with_itself": 1, "bond_lengths_ang": {"V": [2.16]}, "height_over_the_clean_face's_outermost_heavy_atom_ang": 3.3, "binding_energy_eV": {"r²SCAN": 204.94, "HSE06": 205.0, "PBEsol": 204.93}, "shifts": [{"from": "free VOCl3's Cl bonded to V", "eV": {"r²SCAN": -1.29, "HSE06": -1.26, "PBEsol": -1.31}, "initial-state_part_in_r²SCAN_eV": -0.77, "final-state_part_in_r²SCAN_eV": -0.52}], "in_r²SCAN": {"bader_charge_without_and_with_the_hole_e": [-0.51, 0.13], "species'_gain_of_bader_electrons_with_the_hole": 0.18, "correction_for_the_hole's_images_already_included_eV": 2.32}}, {"line": "O 1s", "atom": "O3", "which_is": "O in ClH2NOV, bonded to V", "atoms_like_it_with_itself": 1, "bond_lengths_ang": {"V": [1.6]}, "hydrogen_bonds": ["accepted from O, 1.83 Å from the H", "accepted from O, 2.11 Å from the H"], "height_over_the_clean_face's_outermost_heavy_atom_ang": 1.3, "binding_energy_eV": {"r²SCAN": 537.33, "HSE06": 537.41, "PBEsol": 537.4}, "shifts": [{"from": "the substrate's own line", "eV": {"r²SCAN": -0.64, "HSE06": -0.54, "PBEsol": -0.54}, "initial-state_part_in_r²SCAN_eV": 0.71, "final-state_part_in_r²SCAN_eV": -1.35}, {"from": "free VOCl3's O bonded to V", "eV": {"r²SCAN": -1.13, "HSE06": -1.18, "PBEsol": -1.11}, "initial-state_part_in_r²SCAN_eV": -0.51, "final-state_part_in_r²SCAN_eV": -0.62}], "in_r²SCAN": {"bader_charge_without_and_with_the_hole_e": [-0.84, -0.53], "species'_gain_of_bader_electrons_with_the_hole": 0.26, "correction_for_the_hole's_images_already_included_eV": 2.21}}, {"line": "N 1s", "atom": "N4", "which_is": "N in ClH2NOV, bonded to 2 H and V", "atoms_like_it_with_itself": 1, "bond_lengths_ang": {"H": [1.01, 1.02], "V": [1.8]}, "hydrogen_bonds": ["donated to O, 2.11 Å from the H"], "height_over_the_clean_face's_outermost_heavy_atom_ang": 1.3, "binding_energy_eV": {"r²SCAN": 404.17, "HSE06": 404.27, "PBEsol": 404.16}, "shifts": [{"from": "free NH3's N bonded to 3 H", "eV": {"r²SCAN": -1.35, "HSE06": -1.25, "PBEsol": -1.36}, "initial-state_part_in_r²SCAN_eV": 1.47, "final-state_part_in_r²SCAN_eV": -2.82}], "in_r²SCAN": {"bader_charge_without_and_with_the_hole_e": [-1.27, -1.25], "species'_gain_of_bader_electrons_with_the_hole": 0.21, "correction_for_the_hole's_images_already_included_eV": 2.2}}, {"line": "O 1s", "atom": "O5", "which_is": "surface O bonded to Si, and to V of the species", "atoms_like_it_with_itself": 1, "bond_lengths_ang": {"Si": [1.63], "species V": [1.75]}, "height_over_the_clean_face's_outermost_heavy_atom_ang": 0.1, "binding_energy_eV": {"r²SCAN": 537.52, "HSE06": 537.52, "PBEsol": 537.54}, "shifts": [{"from": "the substrate's own line", "eV": {"r²SCAN": -0.45, "HSE06": -0.43, "PBEsol": -0.4}, "initial-state_part_in_r²SCAN_eV": 0.42, "final-state_part_in_r²SCAN_eV": -0.87}], "in_r²SCAN": {"bader_charge_without_and_with_the_hole_e": [-1.3, -0.79], "correction_for_the_hole's_images_already_included_eV": 2.13}}], "agreement_of_the_functionals": {"shifts_whose_sign_they_agree_on": 6, "shifts_whose_sign_they_disagree_on": 0, "their_mean_span": "0.08 eV, or 8% of the shifts' mean size"}, "clean_face's_top_atoms'_binding_energies_in_r²SCAN_eV": ["O bonded to H and Si, 0.3 Å deep: 538.52", "O bonded to 2 Si, 1.3 Å deep: 538.13", "O bonded to 2 Si, 1.9 Å deep: 538.04", "O bonded to 2 Si, 2.9 Å deep: 537.98"], "structure": {"about": "In Å, with z along the outward normal. The atoms with lines are numbered, and the rest of the species and the slab's nearest atoms follow.", "cell_ang": [[12.857, 0.0, 0.0], [-2.052, 12.692, 0.0], [0.0, 0.0, 22.0]], "atoms": ["V1 0.00 0.00 0.00", "Cl2 0.99 0.27 1.90", "O3 -1.23 1.01 -0.17", "N4 -0.70 -1.65 -0.15", "O5 1.14 0.18 -1.32", "H -0.11 -2.43 -0.44", "H -1.69 -1.83 -0.30", "Si 1.26 0.84 -2.81", "H -2.45 0.19 -1.25", "O 1.25 -3.50 -1.66", "H -2.22 2.73 -0.88", "O -3.04 -0.44 -1.69", "O 2.51 1.84 -2.75", "H 2.16 -3.39 -1.36", "O 1.43 -0.33 -3.91", "O -0.10 1.63 -3.16", "O -1.88 -2.30 -3.23", "O -2.87 3.29 -1.33", "Si -2.78 -0.96 -3.20", "Si 1.07 -4.07 -3.18", "O 3.60 -1.56 -3.19"]}, "run_times": ["the ground state of a slab in VASP, in PBEsol and then r²SCAN and then HSE06, with its answer to a field (117 atoms): 1,177 s on 16 vCPUs (AMD EPYC).", "a core hole of a slab in VASP, in PBEsol and then r²SCAN and then HSE06, 5 runs (117 atoms): 818 to 1,476 s each on 16 vCPUs (AMD EPYC, Intel Xeon)."]}